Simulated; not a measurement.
{"formula": "SrFeGe", "space_group": "P4/nmm", "property": "relaxed structure and formation energy", "method": {"name": "r²SCAN", "program": "dft", "known_error": "On magnetic metals in our tests, it missed measured formation enthalpies by 0.08 eV per atom and volumes by 2% on average. Its competing phases and elements may have used any of our builds. Put on one zero, their energies agreed within 0.13 meV per atom in nine of ten, but about one magnetic run in fifty ended in another state."}, "notes": ["The hull is built from a list of measured and predicted phases of these elements, in the same method. Most of those were relaxed by a learned potential and then loosely by DFT, which in a few left the potential's cell as it was.", "In our tests the cohesive energies of 22 transition metals missed by 0.4 eV per atom on average, and a compound carries its elements' errors in proportion.", "Our list of phases has no other structure of this formula, so none was compared.", "r²SCAN puts the magnetic metals Cr, Fe and Co too low in energy beside many of their compounds, so one that has been made can seem unstable, most of all where that element is among its competing phases. In our tests, the formation energies of CoSb, Co₂P, Zr₂Co, HfCo₂, FeGe, FeSi and Cr₃Si lay about 0.1 to 0.2 eV per atom above measured ones, but those of Pt's alloys with Cr or Fe (CrPt₃, FePt, FePt₃ and Fe₃Pt) lay about as far below.", "r²SCAN can give a metal moments that are too large, or that the real one lacks, and can choose the wrong order."], "caution": "Some of these results are doubtful; see the notes after them.", "values": {"formation_energy_eV_per_atom": -0.321, "energy_above_hull_meV_per_atom": 160, "cohesive_energy_eV_per_atom": 3.77, "band_gap_eV": 0.0, "states_at_fermi_level_per_eV_per_atom": 0.05, "unenhanced_sommerfeld_coefficient_mJ_per_K2_per_mol_of_atoms": 0.11, "density_g_per_cm3": 5.26, "volume_Å3_per_atom": 22.73, "magnetic_order": "antiferromagnetic", "kind_of_order_is_decided_in_this_method": true, "net_moment_μB_per_formula_unit": 0.0, "dimensions_of_bonding": 3, "is_polar": false, "nearest_neighbours_Å": {"Fe–Ge": 2.56, "Sr–Fe": 3.2}, "neighbours": {"Sr": "4 Fe at 3.20 Å, 6 Ge (4 at 3.21, 1 at 3.58 and 1 at 3.74 Å) and 4 Sr at 4.00 Å", "Fe": "4 Ge at 2.56 Å, 4 Fe at 3.05 Å and 4 Sr at 3.20 Å", "Ge": "4 Fe at 2.56 Å and 5 Sr (4 at 3.21 and 1 at 3.58 Å) [1 more Sr at 3.74 Å]"}, "lowest_mixture_of_other_formulas": [{"formula": "SrGe", "space_group": "Cmcm", "share_of_atoms": 0.667, "formation_energy_eV_per_atom": -0.721, "structure_is_from": "the Materials Project"}, {"formula": "Fe", "share_of_atoms": 0.333}], "energy_above_that_mixture_meV_per_atom": 160}, "structure": {"origin_choice": 2, "cell": {"a": 4.317, "c": 7.321}, "sites": [["Sr", "2c", 0.25, 0.25, 0.3234], ["Fe", "2a", 0.75, 0.25, 0], ["Ge", "2c", 0.25, 0.25, 0.8128]], "relaxed_in": "r²SCAN", "before_relaxation": {"source": "a guess, made by putting other elements into a known structure and scaling its cell", "space_group": "P4/nmm", "origin_choice": 2, "cell": {"a": 4.343, "c": 7.1}, "sites": [["Sr", "2c", 0.25, 0.25, 0.3252], ["Fe", "2a", 0.75, 0.25, 0], ["Ge", "2c", 0.25, 0.25, 0.8165]]}}, "notes_on_the_results": {"notes": ["DFT reaches this structure both by itself and after a learned potential has taken the relaxation's first steps. No distortion of lower symmetry was looked for, except any that an order of spins or orbitals brings, so the crystal may be unstable against one.", "The states at the Fermi level are averaged over about 0.1 eV. Its bands overlap so little that this average may be what gives it most of them, so they and the Sommerfeld coefficient are only rough.", "The formation energy is relative to fcc Sr (ferromagnetic in r²SCAN, unlike the real metal; the moments lower that metal by about 8 meV per Sr atom), ferromagnetic bcc Fe and diamond Ge.", "In its magnetic order, a distortion strains the crystal by up to 1.4%, which is averaged out in the structure that is given.", "It has no gap, as the valence and conduction bands overlap, by at least 0.11 eV."]}, "run_times": {"relaxation_and_ground_state": ["The learned potential PET-OMat, first guess at the structure, which DFT may not use (6 atoms): 11 s on 4 vCPUs (AMD EPYC).", "r²SCAN single point, 23 runs: from 7 s (6 atoms, 294 k-points, light settings) to 30 s (12 atoms, 147 k-points, spin-polarised, light settings) on 4 vCPUs (AMD EPYC), summing to 6.9 min.", "r²SCAN single point, 13 runs (spin-polarised): from 8 s (12 atoms, 147 k-points, light settings) to 32 s (24 atoms, 144 k-points, light settings) on 16 vCPUs (AMD EPYC), summing to 3.4 min.", "r²SCAN relaxation, 12 runs (spin-polarised): from 9 s (12 atoms, 147 k-points, 2 steps) to 78 s (12 atoms, 147 k-points, 13 steps) on 16 vCPUs (AMD EPYC), summing to 6.0 min.", "r²SCAN relaxation, 2 runs (6 atoms, spin-polarised): 15 s (100 k-points, 3 steps) and 35 s (108 k-points, 12 steps) on 4 vCPUs (AMD EPYC).", "r²SCAN single point with band energies, 3 runs (12 atoms, 320 k-points, spin-polarised): from 22 s (bands at 11 k-points) to 41 s (bands at 169 k-points) on 16 vCPUs (AMD EPYC), summing to 86 s.", "Together these used 3.4 vCPU-hours."]}}